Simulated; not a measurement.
{"material": "amorphous SiO₂/largely crystalline HfO₂ with an oxide layer of 50% Mg and 50% Nb", "family": "dipole layers between amorphous silica and largely crystalline hafnia", "design": {"dopant": "Nb", "codopant": "Mg", "share": 50}, "added_cations_1e14_per_cm2": {"Mg": 3.63, "Nb": 3.63}, "method": "Learned potentials made this structure. NEP89 quenched the two films, and PET-MAD relaxed them, and then, with every mass set to 25 u, melted the middle of the stack at 5000 K, held it at 3200 K for 4.5 ps, cooled it to 1400 K in 9 ps and then to 100 K, and relaxed it. r²SCAN at 500 eV (PAW, Γ point, dipole correction) then relaxed it for up to 12 steps, towards 0.12 eV/Å. Atoms tagged 0 stayed where the potentials put them, and those tagged 2 moved as one body. The undoped stacks' and crystalline oxides' values were calculated beforehand in the DFT code, with the same PAW files. A threshold shift is the vacuum step of a blank, which is the same stack with a layer of HfO₂, less this stack's.", "check_against_measurements": "This method missed its check: for six elements, differences between mean shifts were 0.32 V off, where 0.25 was allowed and predicting no change gives 0.44. That supports a large change's direction, and not its size. The other quantities are unchecked. No measured shift was compared for Nb.", "limits": "There is no silicon channel, gate metal or fixed charge, and the layer was put at the interface by hand. The potentials have no explicit long-range electrostatics. PET-MAD's energies favour large dipoles more than r²SCAN's do, so it probably exaggerates differences between layers. The slab's free faces can set its gap. The melt's height is fixed by an assumed volume for each oxide, which the added thickness mostly repeats.", "note": "This is one small glass. Its step scatters from glass to glass by 0.6 to 1.2 V, depending on the layer, so only the mean of many is a prediction. A state's shares are as the DFT code divides it among the atoms, and another division would give other shares.", "zero_of_the_shifts": "The blank only adds HfO₂ to HfO₂, which should shift nothing, yet its vacuum step lies 0.26 ± 0.05 V from that of the stack with no layer, for an unknown cause. So the zero of these shifts is unsure by about that much, and those from the blank were mostly more negative than the measured ones. This layer's mean shift is negative from the blank and positive from the stack with no layer, so the calculation doesn't show which way it moves a threshold.", "threshold_shift_of_all_cells_V": {"mean": -0.062, "standard_error": 0.082, "cells": 128, "mean_from_the_stack_with_no_layer": 0.203}, "r2SCAN": {"vacuum_step_hafnia_less_silica_eV": -1.697, "slab_gap_eV": 3.415, "highest_filled_state_shares": {"O": 0.94, "Si": 0.04, "Hf": 0.0, "Nb": 0.0, "Mg": 0.01}, "lowest_empty_state_shares": {"O": 0.31, "Si": 0.02, "Hf": 0.02, "Nb": 0.65, "Mg": 0.0}, "threshold_shift_V": -0.132, "largest_force_left_eV_per_angstrom": 0.083, "dopants": {"Mg": {"effective_coordination_number": 4.23, "oxygen_bond_angstrom": 2.027, "share_of_its_oxygens_on_Si": 0.41, "share_of_its_oxygens_on_Hf": 0.65}, "Nb": {"effective_coordination_number": 4.49, "oxygen_bond_angstrom": 1.906, "share_of_its_oxygens_on_Si": 0.5, "share_of_its_oxygens_on_Hf": 0.28}}, "Si_O_Si_bridges": 40, "oxygens_on_one_Si": 16, "O_O_bonds": 0}, "structure_from_the_learned_potentials": {"cell_angstrom": [10.5, 10.5, 29.0], "elements": "O O Si O O Si O O O O Si Si O Si O O Si Si Si O Si O O O Si Si O O O O Si Si O O O O Si O O O O O Si O Si Si O Si O O O O Si O O O O O O O O Si O Si Si Si O O Si O O O O O Hf O O O O O O Hf Hf Hf Hf O Hf Hf O O O O O O O Hf O Hf O O O O O O Hf O Hf Hf O O Hf O Hf O O O O O Hf Hf Hf O O Hf O O O Hf O O O Hf Hf O O Hf O O O O Hf Hf O O O O O O O Nb Mg O O O O Nb O Mg Nb O O Nb Mg Mg O O", "tags": "1001110011011110011100101001010001101000000101000011000101100111111101012112212121111221111122222121122112221122212211111111222211122122121122221111111111111111111111", "positions_angstrom": [[0.218, 4.007, 11.738], [4.109, 6.675, 7.458], [1.584, 4.051, 7.981], [1.009, 4.168, 14.321], [7.007, 6.124, 11.273], [1.714, 4.352, 11.208], [2.352, 7.379, 5.705], [8.678, 5.124, 7.598], [3.976, 2.201, 9.971], [8.798, 3.544, 9.687], [1.629, 8.667, 6.426], [5.263, 5.619, 14.712], [9.11, 9.585, 12.303], [1.483, 9.173, 9.519], [5.623, 9.721, 12.905], [1.655, 8.47, 8.052], [7.398, 9.168, 8.514], [2.6, 9.199, 13.463], [8.193, 2.524, 10.765], [9.138, 7.111, 13.727], [3.836, 0.393, 6.283], [2.869, 3.189, 7.513], [1.811, 1.133, 17.368], [0.127, 3.354, 7.817], [3.066, 7.12, 11.412], [7.943, 5.652, 6.234], [7.91, 9.407, 5.414], [10.457, 9.452, 9.996], [6.96, 10.434, 7.594], [2.234, 8.173, 10.517], [5.672, 6.67, 7.878], [6.789, 10.482, 5.974], [5.194, 10.15, 5.733], [2.182, 0.14, 9.598], [3.154, 9.587, 14.947], [5.534, 3.272, 6.64], [9.168, 10.074, 10.757], [0.074, 8.82, 5.938], [6.182, 8.06, 8.574], [6.534, 6.389, 6.547], [7.602, 4.289, 5.362], [2.514, 9.981, 6.031], [3.943, 3.288, 6.284], [4.682, 10.346, 10.458], [9.007, 8.393, 6.14], [4.644, 0.152, 12.062], [3.984, 0.674, 7.889], [2.973, 6.073, 6.452], [8.116, 2.613, 7.265], [3.692, 1.853, 5.529], [8.192, 3.224, 12.242], [1.807, 4.207, 9.611], [9.042, 3.619, 8.113], [3.614, 4.779, 5.63], [7.008, 1.477, 5.329], [4.444, 6.68, 10.707], [8.846, 6.849, 5.588], [2.104, 5.848, 11.644], [5.45, 8.757, 16.385], [8.65, 8.45, 7.739], [5.913, 5.393, 8.846], [3.691, 0.691, 9.448], [6.665, 2.192, 10.319], [8.638, 3.586, 16.193], [5.222, 2.658, 10.892], [5.723, 5.65, 10.502], [7.837, 9.256, 14.784], [5.156, 4.225, 11.109], [7.038, 2.917, 6.099], [7.833, 9.574, 9.996], [1.665, 5.462, 7.203], [5.11, 1.769, 12.33], [0.484, 5.93, 23.664], [3.55, 4.34, 18.02], [2.375, 4.386, 19.532], [8.124, 7.671, 21.656], [5.404, 0.676, 21.851], [1.985, 1.747, 14.702], [8.168, 2.42, 23.61], [4.021, 9.518, 19.956], [0.479, 2.43, 23.67], [5.438, 9.072, 18.406], [2.644, 7.725, 19.598], [0.283, 2.266, 18.317], [4.944, 5.77, 18.175], [0.477, 9.433, 23.671], [6.876, 4.171, 23.238], [8.113, 7.737, 19.573], [9.374, 9.366, 19.947], [0.717, 4.165, 18.266], [9.876, 2.548, 16.403], [3.924, 7.622, 18.098], [8.124, 4.169, 21.652], [8.168, 9.416, 23.616], [5.403, 4.176, 21.848], [1.626, 7.681, 23.242], [0.154, 0.678, 21.854], [3.068, 0.91, 19.445], [2.874, 7.687, 21.655], [4.203, 2.314, 20.043], [1.573, 9.26, 18.815], [8.124, 0.668, 21.658], [5.403, 7.679, 21.849], [4.189, 2.697, 15.229], [3.374, 0.874, 15.841], [0.152, 7.681, 21.855], [4.288, 2.426, 22.137], [6.875, 7.671, 23.24], [9.564, 0.578, 18.123], [7.014, 2.22, 18.837], [1.624, 0.681, 23.245], [8.173, 5.915, 23.611], [9.539, 2.425, 22.139], [7.062, 10.387, 17.689], [5.727, 2.424, 23.664], [2.92, 9.432, 23.615], [3.857, 5.956, 20.069], [9.322, 2.404, 19.945], [7.912, 4.042, 19.507], [10.421, 9.336, 17.769], [6.186, 1.49, 17.114], [6.813, 9.432, 19.928], [1.001, 8.97, 13.448], [8.055, 0.538, 19.521], [2.875, 4.179, 21.652], [2.925, 5.931, 23.606], [2.922, 2.434, 23.613], [9.541, 5.925, 22.138], [5.56, 0.625, 15.28], [8.878, 4.395, 14.784], [6.483, 7.338, 18.526], [9.537, 9.428, 22.142], [6.873, 0.671, 23.242], [7.249, 2.741, 15.918], [5.731, 5.924, 23.662], [4.292, 5.928, 22.133], [8.985, 5.856, 19.952], [0.153, 4.176, 21.854], [6.223, 4.811, 19.312], [9.451, 7.622, 17.957], [1.629, 4.178, 23.24], [4.287, 9.428, 22.14], [5.726, 9.424, 23.668], [2.874, 0.685, 21.658], [2.661, 3.395, 12.208], [9.945, 1.753, 13.717], [4.393, 0.633, 17.751], [3.706, 5.202, 14.33], [1.356, 6.257, 19.401], [9.627, 8.806, 13.943], [7.43, 6.036, 13.114], [5.472, 5.574, 16.291], [3.104, 10.469, 12.542], [3.3, 7.864, 12.849], [9.12, 1.192, 10.752], [2.715, 3.559, 14.101], [6.216, 4.596, 13.9], [10.214, 5.807, 18.335], [9.816, 3.474, 13.346], [8.601, 4.472, 17.568], [5.87, 7.107, 14.18], [6.027, 9.053, 14.706], [5.969, 2.648, 14.227], [0.253, 1.109, 15.384], [10.354, 9.644, 15.743], [1.648, 2.328, 19.779]]}, "structure_after_r2SCAN": {"cell_angstrom": [10.5, 10.5, 29.0], "elements": "O O Si O O Si O O O O Si Si O Si O O Si Si Si O Si O O O Si Si O O O O Si Si O O O O Si O O O O O Si O Si Si O Si O O O O Si O O O O O O O O Si O Si Si Si O O Si O O O O O Hf O O O O O O Hf Hf Hf Hf O Hf Hf O O O O O O O Hf O Hf O O O O O O Hf O Hf Hf O O Hf O Hf O O O O O Hf Hf Hf O O Hf O O O Hf O O O Hf Hf O O Hf O O O O Hf Hf O O O O O O O Nb Mg O O O O Nb O Mg Nb O O Nb Mg Mg O O", "tags": "1001110011011110011100101001010001101000000101000011000101100111111101012112212121111221111122222121122112221122212211111111222211122122121122221111111111111111111111", "positions_angstrom": [[0.221, 3.91, 11.706], [4.109, 6.675, 7.458], [1.584, 4.051, 7.981], [1.03, 3.986, 14.302], [7.035, 6.053, 11.242], [1.713, 4.289, 11.198], [2.352, 7.379, 5.705], [8.678, 5.124, 7.598], [3.981, 2.154, 9.972], [8.779, 3.507, 9.681], [1.629, 8.667, 6.426], [5.291, 5.412, 14.62], [9.074, 9.484, 12.278], [1.491, 9.136, 9.529], [5.639, 9.579, 12.817], [1.655, 8.47, 8.052], [7.398, 9.168, 8.514], [2.57, 9.078, 13.393], [8.21, 2.447, 10.74], [9.169, 6.902, 13.646], [3.836, 0.393, 6.283], [2.869, 3.189, 7.513], [1.784, 0.796, 17.22], [0.127, 3.354, 7.817], [3.063, 7.037, 11.383], [7.943, 5.652, 6.234], [7.91, 9.407, 5.414], [10.466, 9.378, 10.011], [6.96, 10.434, 7.594], [2.27, 8.125, 10.497], [5.672, 6.67, 7.878], [6.789, 10.482, 5.974], [5.194, 10.15, 5.733], [2.166, 0.116, 9.604], [3.059, 9.404, 14.905], [5.534, 3.272, 6.64], [9.178, 10.016, 10.751], [0.074, 8.82, 5.938], [6.182, 8.06, 8.574], [6.534, 6.389, 6.547], [7.602, 4.289, 5.362], [2.514, 9.981, 6.031], [3.943, 3.288, 6.284], [4.672, 10.28, 10.412], [9.007, 8.393, 6.14], [4.654, 0.045, 12.018], [3.984, 0.674, 7.889], [2.973, 6.073, 6.452], [8.116, 2.613, 7.265], [3.692, 1.853, 5.529], [8.218, 3.108, 12.231], [1.818, 4.182, 9.602], [9.042, 3.619, 8.113], [3.614, 4.779, 5.63], [7.008, 1.477, 5.329], [4.443, 6.589, 10.704], [8.846, 6.849, 5.588], [2.072, 5.793, 11.634], [5.401, 8.508, 16.242], [8.65, 8.45, 7.739], [5.913, 5.393, 8.846], [3.675, 0.656, 9.44], [6.685, 2.09, 10.307], [8.645, 3.268, 16.11], [5.248, 2.58, 10.877], [5.738, 5.589, 10.495], [7.831, 9.045, 14.698], [5.203, 4.146, 11.084], [7.038, 2.917, 6.099], [7.827, 9.558, 9.996], [1.665, 5.462, 7.203], [5.123, 1.657, 12.299], [0.503, 5.525, 23.535], [3.618, 3.952, 17.881], [2.429, 3.996, 19.386], [8.143, 7.266, 21.526], [5.423, 0.271, 21.721], [2.014, 1.572, 14.611], [8.188, 2.014, 23.481], [4.054, 9.123, 19.831], [0.498, 2.025, 23.54], [5.463, 8.704, 18.267], [2.677, 7.344, 19.466], [0.296, 1.908, 18.201], [4.991, 5.411, 18.059], [0.496, 9.028, 23.541], [6.895, 3.766, 23.108], [8.147, 7.344, 19.433], [9.404, 8.976, 19.811], [0.786, 3.79, 18.111], [9.852, 2.195, 16.303], [3.958, 7.241, 17.969], [8.143, 3.764, 21.523], [8.187, 9.011, 23.487], [5.422, 3.771, 21.718], [1.645, 7.276, 23.112], [0.173, 0.273, 21.724], [3.076, 0.518, 19.332], [2.893, 7.282, 21.525], [4.221, 1.916, 19.924], [1.617, 8.909, 18.701], [8.143, 0.263, 21.528], [5.422, 7.274, 21.72], [4.213, 2.51, 15.152], [3.384, 0.677, 15.747], [0.17, 7.276, 21.725], [4.307, 2.022, 22.007], [6.894, 7.266, 23.111], [9.584, 0.206, 18.013], [7.038, 1.87, 18.754], [1.643, 0.276, 23.115], [8.192, 5.51, 23.481], [9.558, 2.02, 22.01], [7.061, 10.068, 17.575], [5.746, 2.019, 23.535], [2.939, 9.027, 23.486], [3.885, 5.569, 19.937], [9.354, 2.019, 19.833], [7.943, 3.667, 19.41], [10.45, 8.978, 17.67], [6.181, 1.174, 17.036], [6.854, 9.048, 19.784], [0.978, 8.855, 13.304], [8.074, 0.163, 19.392], [2.894, 3.774, 21.522], [2.944, 5.526, 23.476], [2.941, 2.029, 23.484], [9.56, 5.52, 22.009], [5.536, 0.387, 15.186], [8.89, 4.138, 14.749], [6.518, 6.989, 18.368], [9.556, 9.023, 22.013], [6.892, 0.266, 23.112], [7.237, 2.462, 15.852], [5.75, 5.52, 23.532], [4.311, 5.523, 22.004], [9.045, 5.476, 19.836], [0.172, 3.771, 21.724], [6.283, 4.494, 19.216], [9.494, 7.255, 17.828], [1.648, 3.773, 23.11], [4.306, 9.023, 22.011], [5.745, 9.019, 23.539], [2.893, 0.28, 21.529], [2.673, 3.314, 12.162], [10.032, 1.548, 13.598], [4.389, 0.323, 17.653], [3.72, 5.039, 14.284], [1.4, 5.877, 19.254], [9.628, 8.606, 13.856], [7.476, 5.816, 13.053], [5.556, 5.312, 16.189], [3.122, 10.364, 12.525], [3.317, 7.753, 12.827], [9.164, 1.135, 10.721], [2.739, 3.39, 14.059], [6.232, 4.387, 13.807], [10.259, 5.428, 18.199], [9.877, 3.28, 13.305], [8.645, 4.131, 17.496], [5.89, 6.896, 14.083], [6.032, 8.833, 14.582], [5.986, 2.454, 14.172], [0.309, 0.825, 15.26], [10.357, 9.345, 15.646], [1.669, 1.947, 19.654]]}, "run_times": ["melt and quench of 2 cells with the learned potential PET-MAD, 64 runs (166 atoms): 3,460 to 5,289 s each on 4 vCPUs (AMD EPYC).", "r²SCAN relaxation, 128 runs (166 atoms): 103 to 1,461 s each on 16 vCPUs (AMD EPYC, Intel Xeon).", "HSE06 single point, 4 runs (166 atoms): 423 to 511 s each on 16 vCPUs (AMD EPYC)."]}